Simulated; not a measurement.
{"formula": "Ba2InTaO6", "space_group": "Fm-3m", "property": "point defect", "of": {"defect": "La on Ba's site"}, "method": {"name": "r²SCAN supercell at one k-point, searched from several starting structures in PBEsol, relaxed in VASP, given its energies by single points in our DFT code, corrected for its size, and set against HSE06's band edges", "program": "VASP 6.6.1 for the supercells' structures, with our DFT code for their energies, our DFT code for the band edges and the permittivity, and pydefect 0.10.1 for the correction", "known_error": "Twenty donors' levels were 0.15 eV from measured ones on average, but the seven deeper than 0.1 eV were 0.4 off and the worst 1.4; formation energies were 0.5 eV off for Schottky and Frenkel pairs, nearly all in halides, and a like calculation of neutral oxygen vacancies was 0.8 eV off. All those tests but the oxygen vacancies' had VASP's energies for the supercells, and not our DFT code's. The cells weren't relaxed again in our DFT code, which would usually change the energies only slightly."}, "notes": ["Where La has a partly filled d or f shell, its levels are less sure, since r²SCAN misplaces such a shell.", "This La has its usual valence at a charge of +1, so at −3 the last electrons may be trapped on the host's atoms beside it. Only the nearest neighbours are listed, so longer bonds may be left out. In such a compound of Ta, HSE06's gap may be too wide as well as too narrow, and the levels' depths err with it. The edges' error also passes into the formation energies of charged states, and of those with a shallow or localised carrier.", "The remaining notes are on the crystal's structure and ground state.", "In a wide-gap oxide of Ti, V, Nb, Ta, Mo or W, the gap in r²SCAN is typically 0 to 15% below the measured edge of absorption, by our tests."], "caution": "Some of these results are doubtful; see the notes after them.", "structure": {"cell": {"a": 8.305}, "sites": [["Ba", "8c", 0.25, 0.25, 0.25], ["In", "4a", 0, 0, 0], ["Ta", "4b", 0.5, 0.5, 0.5], ["O", "24e", 0.2604, 0, 0]], "relaxed_in": "r²SCAN", "starting_structure": "a calculated one from the Materials Project"}, "values": {"host_band_gap_eV": 5.88, "stable_charges": [1, 0], "further_charges_may_be_stable": true, "transition_levels": [{"charges": "+1/0", "above_valence_band_eV": null, "below_conduction_band_eV": null}], "formation_energy_with_fermi_level_at_valence_band_top_eV": {"+1": -2.69, "0": null}, "formation_energy_with_fermi_level_in_mid_gap_eV": 0.25, "growth_for_these_energies": {"favours_the_defect": "most", "chemical_potentials_from_elements_at_0_K_eV": {"La": -4.85, "Ba": -3.67}, "in_equilibrium_with": ["elemental In", "solid InO from Alexandria", "solid La₃TaO₇ from the Materials Project", "solid LaTaO₄ from the Materials Project"]}, "unpaired_electrons": {"+1": 0, "0": 1}}, "ground_state": {"method": "r²SCAN", "program": "our DFT code", "energy_above_hull_meV_per_atom": 0, "magnetic_order": "none"}, "notes_on_the_results": {"notes": ["Charges from +1 to −3 were calculated, in a supercell of 60 atoms whose images lie 10.2 Å apart. There, at one mean-value k-point, away from Γ, VASP relaxed 21 defect structures with PBEsol, and then, with r²SCAN, the best at each charge that the defect held. A relaxation stops, often at its first step in the second functional, once it is predicted to gain under 4 meV more in the first or 8 meV in the second, and that gain is counted. One that runs out of steps may have up to 50 meV left. The size correction (after Kumagai and Oba) uses a static permittivity of 26.", "Aligned by the mean electrostatic potential, HSE06's valence-band top lies 0.76 eV below r²SCAN's, and its conduction-band bottom 0.33 eV above r²SCAN's, whose gap is 4.79 eV with the supercell's settings. These values leave out spin–orbit coupling, which narrows the ground state's gap by 0.05 eV. Unless it is said below, a deep level stays put while those edges move, so its depth changes by that edge's shift.", "The formation energies and levels are from single points in our DFT code with r²SCAN, at the same k-point, on the structures that VASP relaxed: the perfect cell's and the defect's at charges of +1, 0, −1, −2 and −3, and also as the trapped electron distorts it. The elements' energies are our DFT code's too, as the chemical potentials are. The structures, the spins, the orbitals that decide which states count and the relaxation that follows a capture are VASP's. So are r²SCAN's own gap and band edges above.", "The charges' crossing (+1/−3) lies 4.95 eV above the valence-band top.", "At a charge of +1, it has 12 O at 2.63 to 3.05 Å, where Ba had 12 O at 2.94 Å. At a charge of −3, it has 8 O at 2.27 to 2.99 Å, where Ba had 12 O at 2.94 Å (of which 4 O are now 3.39 to 3.86 Å away), and lies 0.4 Å off the site, and one O atom has moved 1.7 Å towards the defect's site. At a charge of 0 the defect has the localised electron. 97% of its orbital is on one La. The La's 12 bonds to O, of 2.63 to 3.05 Å, change by between −0.14 and +0.26 Å.", "At a charge of −1 it or the atoms near it can rearrange, but the best such structure that was found misses being stable by 0.52 eV where it comes nearest: it has 10 O at 2.35 to 3.11 Å, where Ba had 12 O at 2.94 Å (of which 2 O are now 3.35 to 3.70 Å away), and 3 O atoms have moved 0.7 to 0.9 Å towards the defect's site.", "The following capture's numbers are only for information, and aren't settled, since the energy of one of its two charges isn't. At a charge of 0 the defect can capture a hole from the valence-band top, which frees 4.36 eV. The atoms then move, by 3.5 amu^½ Å in mass-weighted distance, and give 0.83 eV to phonons, so the emission peaks at 3.54 eV. Of that relaxation, 0.41 eV is the correction for the cell's size, mostly for the ions' polarisation beyond it. The motion and its forces are only those within the cell. By the forces that set off that motion, the phonons' mean energy is 52 meV, and so the Huang–Rhys factor is 16. That makes the band 0.49 eV wide at half its height in the cold, and 0.56 eV at 300 K. The two states' parabolas cross 3.8 eV up, which is the classical barrier to capture without light. Any error in HSE06's gap passes into these energies.", "At a charge of 0 the electron settles on La, whose empty 4f levels r²SCAN puts too low, so that charge's energy and levels aren't settled. Whether a charge more negative than 0 is stable isn't known, since that turns on an energy that this method can't give.", "These numbers aren't settled, and are only for information. With the Fermi level at the valence-band top, the formation energy came out at 1.68 eV at a charge of 0, 7.34 eV at −1, 12.61 eV at −2 and 17.09 eV at −3. A localised carrier's energy is from an orbital of the distorted cell without it, and moves with its band edge from r²SCAN to HSE06. Counted from the valence-band top, the runs put the level (+1/0) at 4.36 eV and the level (0/−3) at 5.14 eV.", "O₂ is taken as no richer than at 1000 K and 1 bar, and all else is at 0 K. With the Fermi level less than 2.69 eV above the valence-band top its energy is below zero, so it would form until it had pushed the Fermi level back.", "Since r²SCAN puts La's 4f levels too low, the charge of 0 may not be stable at all."]}, "run_times": {"this_property": ["Our DFT code, HSE06 single point with band energies (10 atoms, 4×4×4 k-mesh, bands at 1 k-point): 33 s on 16 vCPUs (Intel Xeon).", "Our DFT code, r²SCAN single point with band energies (10 atoms, 5×5×5 k-mesh, bands at 4 k-points): 6 s on 4 vCPUs (Intel Xeon).", "Our DFT code, r²SCAN DFPT Γ-point phonons, permittivity and Born charges with their ground state (10 atoms, 4×4×4 k-mesh, further k-points of its own for the field's response): 30 s on 4 vCPUs (AMD EPYC).", "pydefect, finite-size charge corrections, 31 runs: 2 to 4 s each on 4 vCPUs, summing to 74 s.", "Our DFT code, r²SCAN single point, 7 runs (60 atoms, 1 k-point): from 31 s to 74 s (spin-polarised, charged cell) on 4 vCPUs (Intel Xeon), summing to 5.3 min.", "Our DFT code, r²SCAN single point with band energies (10 atoms, 5×5×5 k-mesh, bands at 16 k-points): 13 s on 4 vCPUs (Intel Xeon).", "Its runs, timed or not, include those on the perfect crystal, and any on an element, but not those behind its hull of competing phases."]}}